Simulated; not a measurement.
{"formula": "Mg2NiO3", "space_group": "Immm", "property": "band gap and magnetic moments under pressure", "method": {"name": "r²SCAN+U (U = 2.4 eV on Ni), from cells of slightly less and more volume with the shape and atoms relaxed, at 0 K", "program": "dft", "known_error": "In our tests of r²SCAN on nine mostly stiff crystals without moments, the gap's dE/d ln V was on average 1.0 eV from the measured one and its dE/dP 7 meV per GPa, though a soft crystal's error per GPa can be many times that, and those tests say nothing of a magnet's slopes."}, "notes": ["The remaining notes are on the crystal's structure and ground state.", "In our tests on oxides of divalent Mn or Ni, the gap in r²SCAN with a U was mostly too narrow, by up to 1.8 eV.", "r²SCAN+U can choose the wrong magnetic order, or give one to a crystal that really has none."], "values": {"gap_slope_with_pressure_meV_per_GPa": 10.6, "gap_slope_with_log_volume_eV": -1.91, "least_direct_gap_slope_with_log_volume_eV": -2.1, "log_moment_slope_with_log_volume": 0.03, "hydrostatic_bulk_modulus_GPa": 180}, "structure": {"cell": {"a": 2.972, "b": 4.201, "c": 8.881}, "sites": [["Mg", "4i", 0, 0, 0.3348], ["Ni", "2a", 0, 0, 0], ["O", "2d", 0.5, 0, 0.5], ["O", "4j", 0.5, 0, 0.1683]], "relaxed_in": "r²SCAN+U (U = 2.4 eV on Ni)", "starting_structure": "a calculated one from the Open Quantum Materials Database"}, "ground_state": {"method": "r²SCAN+U", "program": "dft", "energy_above_hull_meV_per_atom": 3, "band_gap_eV": 4.0, "magnetic_order": "antiferromagnetic"}, "notes_on_the_results": {"notes": ["With 2% less and more volume (steps of 0.02 in ln V), and the shape and atoms relaxed, in the same magnetic order, the pressure changes by +3.74 and −3.44 GPa, which is a bulk modulus of 180 GPa. Each 1% of volume changes a by 0.33%, b by 0.34% and c by 0.33%.", "The r²SCAN+U gap changes by +37 meV when squeezed and by −39 meV when stretched, so dE/d ln V is −1.91 eV and dE/dP is 10.6 meV per GPa.", "The least direct gap changes by +41 meV when squeezed and by −43 meV when stretched, so its dE/d ln V is −2.10 eV and its dE/dP is 11.7 meV per GPa.", "The integral of the spin density's size, which is 0.33 μB per atom, changes by −0.05% when squeezed and by +0.05% when stretched, so d ln m/d ln V is 0.03."]}, "run_times": {"this_property": ["r²SCAN+U relaxation in a fixed cell, 7 runs (12 atoms, 400 k-points, spin-polarised): from 19 s (1 step) to 67 s (4 steps) on 16 vCPUs, summing to 5.4 min.", "r²SCAN+U single point with band energies, 3 runs (12 atoms, 400 k-points, bands at 75 k-points, spin-polarised): 17 s each on 16 vCPUs, summing to 51 s.", "Together these used 99 vCPU-minutes."]}}